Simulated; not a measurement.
{"series": "Asymmetric high-angle grain boundaries in Al3Zr (D023)", "what_changes": "the misorientation and the plane, drawn at random from those that fit a small cell, and not from a real film's", "about": "These values are gathered from the members' own records, and the series may have further members that aren't given here. A pair of members is compared in the methods that have both. The methods disagree on it if two put it in opposite orders, each by more than any stated margin, and it's otherwise too close to tell if one is within that margin. Signs are counted likewise. A percentage is null where the mean size is within the margin. Agreement between methods doesn't show that they're right.", "quantities": [{"quantity": "the specific resistance at 300 K, in fΩ m²", "methods_and_checks": ["Plane-wave DFT, of one flat boundary in a small repeat, which r²SCAN relaxed from learned potentials' proposals. A resistance is from the Landauer transmission, and leaves out the perfect crystals' ballistic one. We found no usable measurement of the resistance of a boundary or fault in such a compound. On elemental metals' clean boundaries this method missed its lab check, as in earlier studies, since real polycrystals resisted up to several times as much. These energies haven't been compared with measurements."], "members": [{"member": "asymmetric 60° boundary (0 -1 3)/(3 -2 3)", "note": "In r²SCAN another form, within 0.01 J/m² of this one, resists 5% more.", "r²SCAN": 2.32, "PBEsol": 2.27, "LAK": 2.34}, {"member": "asymmetric 60° boundary (3 1 -12)/(0 0 1)", "r²SCAN": 3.73, "PBEsol": 3.72, "LAK": 3.68}, {"member": "asymmetric 67° boundary (0 1 -3)/(-3 -2 3)", "note": "In r²SCAN another form, within 0.01 J/m² of this one, resists 8% less.", "r²SCAN": 2.73, "PBEsol": 2.68, "LAK": 2.76}, {"member": "asymmetric 73° boundary (1 0 -1)/(2 -1 -9)", "note": "In r²SCAN: a crystal's potential in the slab strays from its bulk's by over 0.15 eV somewhere, so the slab may be too short.", "r²SCAN": 3.16, "PBEsol": 3.08, "LAK": 3.17}, {"member": "asymmetric 73° boundary (4 -1 -3)/(-2 1 15)", "r²SCAN": 2.88, "PBEsol": 2.87, "LAK": 2.89}, {"member": "asymmetric 81° boundary (4 -1 -3)/(2 -1 -15)", "note": "In r²SCAN another form, within 0.01 J/m² of this one, resists 5% more.", "r²SCAN": 3.25, "PBEsol": 3.2, "LAK": 3.24}, {"member": "asymmetric 85° boundary (3 2 -5)/(-2 1 -13)", "note": "In r²SCAN another form, within 0.05 J/m² of this one, resists 11% less.", "r²SCAN": 2.96, "PBEsol": 2.92, "LAK": 2.96}, {"member": "asymmetric 90° boundary (1 -1 0)/(0 0 -1)", "note": "In r²SCAN another form, within 0.02 J/m² of this one, resists 20% more.", "r²SCAN": 3.67, "PBEsol": 3.59, "LAK": 3.67}], "agreement": {"margin": 0.1, "all methods": {"on_each_member's_sign": {"agree": 8, "disagree": 0}, "on_each_pair's_order": {"agree": 25, "disagree": 0, "too_close_to_tell": 3}}, "PBEsol against r²SCAN": {"on_each_member's_sign": {"agree": 8, "disagree": 0}, "on_each_pair's_order": {"agree": 25, "disagree": 0, "too_close_to_tell": 3}, "mean_difference": -0.0462, "mean_absolute_difference_as_percent_of_the_mean_size": 1.5, "mean_absolute_difference_in_changes_between_members_as_percent_of_their_mean_size": 5.5}, "LAK against r²SCAN": {"on_each_member's_sign": {"agree": 8, "disagree": 0}, "on_each_pair's_order": {"agree": 25, "disagree": 0, "too_close_to_tell": 3}, "mean_difference": 0.00125, "mean_absolute_difference_as_percent_of_the_mean_size": 0.5, "mean_absolute_difference_in_changes_between_members_as_percent_of_their_mean_size": 4.7}}}, {"quantity": "the energy, in J/m²", "methods_and_checks": ["Plane-wave DFT, of one flat boundary in a small repeat, which r²SCAN relaxed from learned potentials' proposals. A resistance is from the Landauer transmission, and leaves out the perfect crystals' ballistic one. We found no usable measurement of the resistance of a boundary or fault in such a compound. On elemental metals' clean boundaries this method missed its lab check, as in earlier studies, since real polycrystals resisted up to several times as much. These energies haven't been compared with measurements."], "members": [{"member": "asymmetric 60° boundary (0 -1 3)/(3 -2 3)", "note": "In r²SCAN another form, within 0.01 J/m² of this one, resists 5% more.", "r²SCAN": 1.11, "PBEsol": 1.11, "RPBE": 0.98}, {"member": "asymmetric 60° boundary (3 1 -12)/(0 0 1)", "r²SCAN": 1.13, "PBEsol": 1.11, "RPBE": 1.0}, {"member": "asymmetric 67° boundary (0 1 -3)/(-3 -2 3)", "note": "In r²SCAN another form, within 0.01 J/m² of this one, resists 8% less.", "r²SCAN": 1.2, "PBEsol": 1.21, "RPBE": 1.08}, {"member": "asymmetric 73° boundary (1 0 -1)/(2 -1 -9)", "note": "In r²SCAN: a crystal's potential in the slab strays from its bulk's by over 0.15 eV somewhere, so the slab may be too short.", "r²SCAN": 1.16, "PBEsol": 1.19, "RPBE": 1.04}, {"member": "asymmetric 73° boundary (4 -1 -3)/(-2 1 15)", "r²SCAN": 1.25, "PBEsol": 1.23, "RPBE": 1.1}, {"member": "asymmetric 81° boundary (4 -1 -3)/(2 -1 -15)", "note": "In r²SCAN another form, within 0.01 J/m² of this one, resists 5% more.", "r²SCAN": 1.24, "PBEsol": 1.23, "RPBE": 1.09}, {"member": "asymmetric 85° boundary (3 2 -5)/(-2 1 -13)", "note": "In r²SCAN another form, within 0.05 J/m² of this one, resists 11% less.", "r²SCAN": 1.22, "PBEsol": 1.23, "RPBE": 1.09}, {"member": "asymmetric 90° boundary (1 -1 0)/(0 0 -1)", "note": "In r²SCAN another form, within 0.02 J/m² of this one, resists 20% more.", "r²SCAN": 1.02, "PBEsol": 1.0, "RPBE": 0.89}], "agreement": {"margin": 0.03, "all methods": {"on_each_member's_sign": {"agree": 8, "disagree": 0}, "on_each_pair's_order": {"agree": 19, "disagree": 0, "too_close_to_tell": 9}}, "PBEsol against r²SCAN": {"on_each_member's_sign": {"agree": 8, "disagree": 0}, "on_each_pair's_order": {"agree": 19, "disagree": 0, "too_close_to_tell": 9}, "mean_difference": -0.0025, "mean_absolute_difference_as_percent_of_the_mean_size": 1.3, "mean_absolute_difference_in_changes_between_members_as_percent_of_their_mean_size": 23.3}, "RPBE against r²SCAN": {"on_each_member's_sign": {"agree": 8, "disagree": 0}, "on_each_pair's_order": {"agree": 20, "disagree": 0, "too_close_to_tell": 8}, "mean_difference": -0.132, "mean_absolute_difference_as_percent_of_the_mean_size": 11.4, "mean_absolute_difference_in_changes_between_members_as_percent_of_their_mean_size": 14.0}}}]}